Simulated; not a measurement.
{"formula": "Fe2RhPd", "space_group": "P4/mmm", "property": "magnetic ground state among collinear orders", "method": {"name": "r²SCAN", "program": "dft", "known_error": "On metals of V to Ni other than oxides and halides in our tests, it told rightly whether a magnet has a net moment or is an antiferromagnet in 82 of 96, made strong magnets' net moments 14% too large on average, and gave moments to 13 of 22 that have no magnetic order. Its competing phases and elements may have used any of our builds. Put on one zero, their energies agreed within 0.13 meV per atom in nine of ten, but about one magnetic run in fifty ended in another state."}, "notes": ["The moments are spins alone, and a site's is that within a sphere whose radius is about 0.4 of its atom's shortest bond.", "Moments that are too large can reverse the polarisation's sign, as they do in iron.", "r²SCAN puts the magnetic metals Cr, Fe and Co too low in energy beside many of their compounds, so one that has been made can seem unstable, most of all where that element is among its competing phases.", "In our tests r²SCAN made most magnetic metals' net moments too large, a few by over half. A weak moment can be several times too large, and even a large one may not be real."], "caution": "Some of these results are doubtful; see the notes after them.", "values": {"magnetic_order": "ferromagnetic", "kind_of_order_is_decided_in_this_method": false, "net_moment_μB_per_formula_unit": 7.9, "magnetisation_T": 1.68, "site_moments_μB": {"Fe": 3.38, "Rh": 0.96, "Pd": 0.39}, "spin_polarisation_at_fermi_level_percent": -59, "list_of_orders": [{"order": "spins opposed in all of the Fe–Fe pairs at 2.83 Å, all at 3.28 Å and all at 3.55 Å", "energy_meV_per_magnetic_atom": -2.3}, {"order": "parallel spins", "energy_meV_per_magnetic_atom": 0}, {"order": "spins opposed in none of the Fe–Fe pairs at 2.83 Å, none at 3.28 Å and all at 3.55 Å", "energy_meV_per_magnetic_atom": 14.3}, {"order": "spins opposed in half of the Fe–Fe pairs at 2.83 Å, none at 3.28 Å and none at 3.55 Å", "energy_meV_per_magnetic_atom": 25}]}, "structure": {"cell": {"a": 2.829, "c": 6.84}, "sites": [["Fe", "2g", 0, 0, 0.2402], ["Rh", "1c", 0.5, 0.5, 0], ["Pd", "1d", 0.5, 0.5, 0.5]], "relaxed_in": "r²SCAN", "starting_structure": "a calculated one from the Alexandria database"}, "ground_state": {"method": "r²SCAN", "program": "dft", "energy_above_hull_meV_per_atom": 63}, "notes_on_the_results": {"notes": ["By their coarse meshes of k-points, the list's energies can be several meV off.", "The polarisation is averaged over about 0.1 eV, and is negative since it favours the minority spin.", "The magnetic order is undecided, since the lowest states are too close to rank with confidence. One of them has opposed spins and no net moment, and the values are for another.", "This is the lowest state found from 14 collinear starts. The list's distances and energies, per Fe, are from rougher runs with fewer k-points, on the structure relaxed from parallel spins. With the two compared states relaxed and with the full k-points, the best other state lies 1.7 meV per Fe higher. The list leaves out further states, from +72 up.", "The ground state leaves out spin–orbit coupling, which is strong on Rh, and can change or remove the moments, and with them the order and any gap."]}}